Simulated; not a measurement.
{"material": "amorphous Ni₆₃Zr₃₇", "nominal_atomic_percent": {"Ni": 63.0, "Zr": 37.0}, "how_its_cells_were_made": "The learned potential PET-MAD-S 1.6 cooled 6 melts of about 100 atoms (starting temperature 1900 to 2100 K) at 15 to 16 K/ps, with its pressure corrected to DFT's, to 45% of their starting temperature, and then to 300 K in a few ps. VASP, in r²SCAN at one k-point, without spin, then relaxed each glass's atoms and volume at 0 K. So fast a quench leaves more disorder than a real glass has, and the composition may really crystallise or unmix.", "cell": "Number 4 of 6. One cell's values scatter about the glass's.", "atoms_in_the_cell": {"Ni": 63, "Zr": 37}, "structure": {"method": "A learned potential's quench, relaxed in r²SCAN by VASP.", "cubic_cell_side_angstrom": 11.398, "positions_angstrom": {"Ni": [[7.91, 2.28, 9.84], [6.64, 10.54, 4.57], [1.84, 4.47, 6.91], [3.68, 0.02, 10.34], [2.26, 9.96, 8.85], [1.96, 6.34, 11.38], [3.37, 2.84, 8.25], [10.33, 6.82, 4.97], [9.27, 11.24, 2.15], [5.37, 8.71, 11.26], [8.06, 1.8, 1.18], [4.52, 10.61, 1.25], [6.51, 6.33, 10.94], [1.27, 6.55, 5.4], [10.02, 7.64, 9.85], [10.71, 4.09, 8.58], [8.35, 6.67, 3.24], [5.89, 1.05, 2.58], [0.0, 0.62, 0.09], [2.42, 10.5, 6.05], [3.88, 5.2, 8.02], [7.18, 3.25, 2.89], [9.29, 10.0, 8.44], [4.75, 9.81, 6.2], [8.76, 11.17, 6.21], [4.24, 6.69, 0.76], [4.83, 3.45, 6.48], [9.38, 3.82, 1.95], [6.32, 5.21, 4.49], [11.13, 2.03, 5.08], [3.27, 8.21, 4.62], [7.61, 3.98, 0.25], [10.32, 0.94, 9.02], [9.98, 8.89, 6.36], [8.1, 7.0, 5.61], [3.53, 0.36, 7.77], [0.5, 2.38, 7.49], [6.9, 3.19, 7.91], [10.69, 5.54, 3.0], [1.24, 7.56, 9.51], [0.14, 7.81, 0.39], [4.1, 5.93, 3.16], [7.05, 3.13, 5.52], [2.2, 2.29, 3.3], [1.29, 2.68, 0.35], [4.78, 7.59, 6.96], [11.14, 5.7, 10.41], [0.4, 4.76, 1.13], [1.38, 0.16, 3.95], [4.51, 8.41, 2.27], [6.27, 7.43, 8.82], [2.49, 9.66, 2.61], [8.67, 7.42, 7.92], [11.03, 4.24, 6.13], [9.26, 8.98, 0.98], [5.4, 2.99, 1.18], [8.97, 5.06, 7.0], [5.31, 1.59, 8.88], [10.44, 11.19, 4.37], [10.65, 7.79, 2.72], [7.01, 7.76, 1.49], [3.61, 2.48, 10.74], [7.47, 0.19, 8.56]], "Zr": [[1.78, 4.38, 9.61], [1.56, 1.18, 9.49], [11.09, 6.5, 7.62], [5.42, 4.09, 9.98], [8.43, 5.23, 9.45], [3.13, 4.29, 1.28], [7.78, 8.67, 10.27], [9.03, 4.38, 4.5], [7.26, 9.21, 6.85], [4.13, 10.94, 3.98], [8.95, 0.02, 10.98], [3.93, 7.0, 9.68], [5.91, 7.85, 4.27], [5.92, 0.9, 6.48], [10.2, 3.06, 10.93], [2.71, 0.89, 1.34], [1.84, 7.05, 2.46], [8.91, 9.16, 3.99], [2.46, 1.86, 5.93], [5.97, 0.96, 11.18], [0.05, 11.15, 6.91], [11.32, 9.76, 9.91], [4.76, 3.03, 3.87], [2.68, 9.18, 0.01], [5.09, 10.02, 8.87], [3.69, 5.64, 5.51], [0.08, 10.1, 1.78], [0.66, 9.03, 4.64], [11.0, 1.92, 2.48], [9.31, 6.24, 0.84], [6.25, 5.4, 1.93], [1.14, 4.32, 4.06], [6.45, 5.61, 7.03], [2.36, 8.12, 7.16], [9.18, 2.29, 7.11], [6.87, 10.16, 1.9], [8.18, 1.2, 4.05]]}}, "density": {"method": "The volume that VASP's r²SCAN gave after the learned potential's quench.", "known_error": "Against 31 measured amorphous metals it was 3% high on average, and its root-mean-square error in a change was 9%.", "g_per_cm3": 7.93}, "resistivity": {"method": "Calculated by the Kubo–Greenwood formula, in r²SCAN without spin, by our plane-wave PAW DFT code, at 500 eV on a shifted 3×3×3 mesh. The formula's delta function is broadened to a half-width of 0.1 eV at 1/e of its height. The conductivity is averaged over the axes. The structure is VASP's relaxed one, with no thermal motion, so the temperature enters only by the Fermi function. Spin–orbit coupling, localisation beyond the cell, and a real sample's impurities, voids and surfaces are left out.", "known_error": "It narrowly missed our bar on 93 measured amorphous metals with under 40% of Mn, Fe and Co. It was about 10% low on average, and the root-mean-square error of the logarithm was 26% (32% among films), against 53% for one constant. By a split made afterwards, the 71 that are based on transition metals give 21% against 28%, with 83% of clearly different pairs in the right order, where our bar is 85%. All ten that measure over 300 µΩ cm came out at 0.4 to 0.7 of that. Only one of the 93 held nitrogen, and none was a boride or phosphide of an early transition metal.", "at_300_k_microohm_cm": 165.0, "at_other_broadenings_microohm_cm": {"0.05 eV": 168.0, "0.2 eV": 166.0, "0.4 eV": 166.0}, "notes_on_the_results": {"cautions": ["Among the checked alloys that were calculated at 100 to 200 µΩ cm, one constant did as well as this method (22%), so a small difference from another such alloy may not be real."]}}, "density_of_states": {"method": "Our sums over the same levels, in r²SCAN without spin, by our plane-wave PAW DFT code, each broadened by exp(−x²/s²) with s = 0.15 eV, and counting both spins.", "known_error": "It wasn't checked against measurements. A measured Sommerfeld coefficient is larger than the bare one, by the electrons' coupling to vibrations and spins.", "at_the_fermi_level_per_ev_and_atom": 0.73}, "run_times": ["r²SCAN ground state and Kubo–Greenwood sums in our DFT code (100 atoms): 287 s on 16 vCPUs (AMD EPYC)."]}